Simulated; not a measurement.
{"formula": "AgAuAl2Te4", "space_group": "I-4", "property": "effective masses", "method": {"name": "r²SCAN+rVV10 without spin–orbit coupling or phonons, as the bare bands' conductivity masses, averaged over each edge's carriers at 300 K", "program": "The DFT code and BoltzTraP2 26.3.1", "known_error": "In our tests against HSE06 with spin–orbit coupling, r²SCAN's mean masses were 8% off for the electrons of 12 semiconductors and 13% off for the holes of nine, which were mostly too light."}, "notes": ["A carrier's mass is the harmonic mean over directions.", "The distance to the next band is the least at one k-point, among the states within 0.1 eV of the edge.", "Spin–orbit coupling on its heavy atoms can change the masses markedly.", "The remaining notes are on the crystal's structure and ground state.", "r²SCAN+rVV10 puts Cu's and Ag's filled d levels too high, so such a compound's gap is typically 0.6 to 1.1 eV too narrow, and can close.", "With spin–orbit coupling a gap in r²SCAN+rVV10 is usually too narrow, so it needn't be nearer the real one than the gap without."], "values": {"electron_mass_mₑ": 0.12, "electron_density_of_states_mass_mₑ": 0.12, "effective_density_of_conduction_states_at_300_K_per_cm3": 9.9e+17, "conduction_bottom_at": "Γ", "distance_to_the_next_conduction_band_eV": 0.8, "hole_mass_mₑ": 0.49, "hole_masses_by_direction_mₑ": {"in the ab plane": 0.63, "along c": 0.35}, "hole_density_of_states_mass_mₑ": 0.52, "effective_density_of_valence_states_at_300_K_per_cm3": 9.4e+18, "valence_top_at": "Γ", "distance_to_the_next_valence_band_eV": 0.12}, "structure": {"cell": {"a": 6.285, "c": 12.105}, "sites": [["Ag", "2a", 0, 0, 0], ["Au", "2c", 0, 0.5, 0.25], ["Al", "2b", 0, 0, 0.5], ["Al", "2d", 0, 0.5, 0.75], ["Te", "8g", 0.2333, 0.2481, 0.6259]], "relaxed_in": "r²SCAN+rVV10", "starting_structure": "a calculated one from the Open Quantum Materials Database"}, "ground_state": {"method": "r²SCAN+rVV10", "program": "dft", "energy_above_hull_meV_per_atom": 26, "magnetic_order": "none"}, "run_times": {"this_property": ["r²SCAN+rVV10 single point with band energies (8 atoms, 36 k-points, bands at 39 k-points): 18 s on 4 vCPUs (AMD EPYC).", "r²SCAN+rVV10 single point with band energies, 5 runs (8 atoms, 36 k-points): from 15 s to 20 s (both of those: bands at 320 k-points) on 16 vCPUs (AMD EPYC), summing to 92 s.", "BoltzTraP2, band interpolation and Boltzmann transport (8 atoms, 4 bands, 746 irreducible k-points): 22 s on 4 vCPUs (Intel Xeon).", "Together these used 27 vCPU-minutes."]}}